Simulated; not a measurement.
{"formula": "YAg2SnS4", "space_group": "P2/m", "property": "Bader charges", "method": {"name": "r²SCAN, with Bader's analysis of the density", "program": "our DFT code", "known_error": "In our tests on over 100 crystals, our DFT code's and VASP's mean charges of an element differed by 0.01 e in the median, and by about 0.3 e at most, in perchlorates, where our DFT code's match a calculation with all the electrons."}, "notes": ["Sites are numbered by element in the order of the structure's list, and are given only where an element's atoms differ by 0.05 e or more.", "A Bader charge is not an oxidation state: in a salt it's usually smaller, and in an alloy it also counts how the atoms share the space.", "Our own script averages the atoms' charges, and gives any maximum of the density on a bond between two like atoms of a non-metal or metalloid to those atoms.", "Electrons between the atoms, as in an electride, count as an atom's unless the density has a maximum there.", "The values leave out spin–orbit coupling."], "structure": {"cell": {"a": 6.617, "b": 3.937, "c": 6.882, "beta": 110.5}, "sites": [["Ag", "1a", 0, 0, 0], ["Ag", "1f", 0, 0.5, 0.5], ["Y", "1e", 0.5, 0.5, 0], ["Sn", "1g", 0.5, 0, 0.5], ["S", "2m", 0.2586, 0, 0.7484], ["S", "2n", 0.252, 0.5, 0.2495]], "relaxed_in": "r²SCAN", "starting_structure": "a calculated one from the Alexandria database"}, "values": {"mean_charges_e": {"Ag": 0.5, "Y": 2.02, "Sn": 1.31, "S": -1.08}, "charges_of_unlike_sites_e": {"S1": -1.14, "S2": -1.02}, "mean_basin_volumes_Å3": {"Ag": 18.6, "Y": 14.3, "Sn": 18.1, "S": 24.6}}, "ground_state": {"method": "r²SCAN", "program": "our DFT code", "energy_above_hull_meV_per_atom": 45, "magnetic_order": "none"}, "run_times": {"this_property": ["Our DFT code, r²SCAN single point with Bader charges (8 atoms, 560 k-points): 11 s on 16 vCPUs (AMD EPYC)."]}}